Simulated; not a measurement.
{"formula": "PbMgNiO4", "space_group": "Imma", "property": "magnetic ground state among collinear orders", "method": {"name": "r²SCAN+U (U = 2.4 eV on Ni)", "program": "dft", "known_error": "On oxides and halides with a U in our tests, it told rightly whether a magnet has a net moment or is an antiferromagnet in 158 of 184, missed measured ordered moments by 0.3 μB on average, and gave an order to 10 of 11 that really have none. Its competing phases and elements may have used any of our builds. Put on one zero, their energies agreed within 0.13 meV per atom in nine of ten, but about one magnetic run in fifty ended in another state."}, "notes": ["The moments are spins alone, and a site's is that within a sphere whose radius is about 0.4 of its atom's shortest bond.", "A label such as O1 counts that element's sites, in the structure's order.", "The values with spin–orbit coupling rest on a further run, with no atom moved and the spins started along c. All the others leave it out.", "In our tests on oxides of divalent Mn or Ni, the gap in r²SCAN with a U was mostly too narrow, by up to 1.8 eV."], "caution": "Some of these results are doubtful; see the notes after them.", "values": {"magnetic_order": "antiferromagnetic", "kind_of_order_is_decided_in_this_method": true, "net_moment_μB_per_formula_unit": 0.0, "site_moments_μB": {"Ni": [1.7, -1.7], "O1": [0.08, -0.08], "O2": [0.04, -0.04]}, "with_spin_orbit": {"sizes_of_spin_moments_μB": {"Ni": 1.7}}, "without_it_on_the_same_k_points": {"sizes_of_spin_moments_μB": {"Ni": 1.7}}, "list_of_orders": [{"order": "the ground state's order (spins opposed in none of the Ni–Ni pairs at 3.07 Å, all at 5.39 Å and none at 6.42 Å)", "energy_meV_per_magnetic_atom": -4.0}, {"order": "spins opposed in none of the Ni–Ni pairs at 3.07 Å, half at 5.39 Å and all at 6.42 Å", "energy_meV_per_magnetic_atom": -2.4}, {"order": "spins opposed in half of the Ni–Ni pairs at 3.07 Å, half at 5.39 Å and all at 6.42 Å", "energy_meV_per_magnetic_atom": -1.3}, {"order": "spins opposed in half of the Ni–Ni pairs at 3.07 Å, half at 5.39 Å and none at 6.42 Å", "energy_meV_per_magnetic_atom": -0.9}, {"order": "parallel spins", "energy_meV_per_magnetic_atom": 0}, {"order": "spins opposed in all of the Ni–Ni pairs at 3.07 Å, none at 5.39 Å and none at 6.42 Å", "energy_meV_per_magnetic_atom": 0.5}]}, "structure": {"cell": {"a": 6.146, "b": 6.424, "c": 8.651}, "sites": [["Pb", "4a", 0, 0, 0], ["Mg", "4e", 0, 0.25, 0.6319], ["Ni", "4c", 0.25, 0.25, 0.25], ["O", "8h", 0, 0.0203, 0.2453], ["O", "8i", 0.244, 0.25, 0.0087]], "relaxed_in": "r²SCAN+U (U = 2.4 eV on Ni)", "starting_structure": "a calculated one from the Alexandria database"}, "ground_state": {"method": "r²SCAN+U", "program": "dft", "energy_above_hull_meV_per_atom": 40}, "notes_on_the_results": {"notes": ["By their coarse meshes of k-points, the list's energies can be several meV off.", "Spins are parallel out to 3.07 Å, and opposed in all of the Ni–Ni pairs at 5.39 Å and in none at 6.15 Å. The spins form alternating (001) layers, 4.3 Å apart.", "This is the lowest state found from ten collinear starts. The list's distances and energies, per Ni, are from rougher runs with fewer k-points, on the structure relaxed from parallel spins. With the full k-points, and relaxed only where that promised a gain, this state lies 4.0 meV per Ni below parallel spins. Relaxing this order promised next to no gain, so its structure is the one to which the parallel start relaxed. The list leaves out further states, from +2.1 up."]}}